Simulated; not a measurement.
{"title": "A matched pair for the selective deposition of Ru: RuO₄, with butanal as the inhibitor, on Ru(0001) and on SiO₂", "precursor": "RuO₄ [ruthenium tetroxide]", "inhibitor": "butanal", "co-reactant": "H₂ [hydrogen]", "series": ["Selective deposition: each precursor, after butanal, on two surfaces. The first is bare Ru(0001), and the second is amorphous SiO₂ with 4.1 OH per nm²", "Selective deposition: RuO₄ [ruthenium tetroxide], after each inhibitor, on two surfaces. The first is bare Ru(0001), and the second is amorphous SiO₂ with 4.1 OH per nm²"], "method": "Plane-wave PAW DFT, on periodic slabs. Learned potentials quenched any glass and proposed the poses and paths, and r²SCAN+rVV10 refined the lowest, so it gives the structures, bond lengths and charges. The other functionals' energies are single points on those structures, with hybrids only where the slab has a gap. A lower pose or path may exist, and only a few sorts of first reaction were searched. On a layer those were up to three sorts at what is left of the surface, and one attack on the inhibitor.", "known_errors": "Such calculations failed our test of whether they predict a measured selectivity. A kinetic rule, which we fixed beforehand, turned their energies into a call of growth on one surface, on the other, or with no selectivity. It was right for 22 of 50 published cases (44%), where always saying “no selectivity” is right for 25. Of the 25 selective cases it got 6 and had 3 backwards, and it called 9 of the other 25 selective. Where all the functionals agreed it was right for 19 of 38. On 24 further cases it got 11, as does that same guess. This tests the slabs, the energies and that rule together, and says nothing of any one energy's accuracy. The simpler comparisons of rates that are given here weren't tested themselves, and neither they nor the methods' agreement should be read as a forecast of whether or where a film grows. Each surface is one small, ideal patch, which is taken to stay as it is. A rate is that of the most reactive site that was found, however scarce, so a face with few such sites can seem as reactive as one with many. Steps, grain boundaries, dirt, later reactions, the precursor's decomposition in the gas and the growth of nuclei are left out, so a ratio of first steps' rates isn't a film's selectivity. This method's transition states missed our check against measurements: r²SCAN+rVV10 put 18 of 19, mostly of small molecules on silicon and metals, lower against the gas than experiments do, and was off by 0.38 eV on average (76% of their mean size, or 3.7 decades in a rate at 250 °C), and rev-vdW-DF2 by 0.30 eV (59%). A second check judged r²SCAN+rVV10's mean errors by pass marks that we fixed beforehand. Its measurements are mostly of small molecules, and its desorptions mostly of weakly bound ones, near 200 K. The 55 free-energy barriers to desorption from metals were 22% off, mostly too high, which passes, but is no better than guessing one value for all (rev-vdW-DF2 was 30% off, mostly too low, and misses). Without Au and Ag r²SCAN+rVV10's error is 32%, which would miss. The 31 on bare oxides and graphite were 18% off, which passes (rev-vdW-DF2 was 29% off, and misses). The 20 prefactors of desorption were 1.5 decades off, mostly too high, which only just passes, but is no better than guessing one value for all. The 16 free-energy barriers to a first reaction on metals were 26% off, mostly too low, which misses (rev-vdW-DF2 was 26% off, mostly too low, and misses). The 14 free-energy barriers to a layer's decomposition on metals were 51% off, mostly too high, which misses, and is no better than guessing one value for all (rev-vdW-DF2 was 50% off, and misses). The worst was four times too high, in a perfect layer that left its fragments no free site, and 3 more layers gave no value. The 10 chances that a precursor reacts at a collision were 4.2 decades off, too high in 8, which misses, and is no better than guessing one value for all (rev-vdW-DF2 was 4.0 decades off, too high in 8, and misses). About half of those references are our estimates from the dose that saturates a face, whereas the calculation is for its best site. The 12 chances that H₂ or CH₄ reacts at a collision with a metal were 1.6 decades off, too high in 12, which passes (rev-vdW-DF2 was 1.0 decades off, too high in 10, and passes). The 43 full layers' densities were 27% off, which misses. On metals the outcome was right for 42 of 43 molecules that react on heating, and 18 of 27 that leave whole, which misses. Another 5 of its slowest cases hadn't ended. No rate was checked for a precursor of Mo, Ru or Hf, on a native oxide, or for any precursor on a layer. The SiO₂ slab isn't in its lowest form. The values here count from the slab as it was prepared, unless they say otherwise.", "definitions": "Energies are electronic ones, in eV, with no zero-point term. A binding energy, a top and a reaction energy count from the surface and the molecule apart, and are negative where they lie lower. A reaction's top is its highest saddle, or what stands in for one, and its products may lie higher still. Its barrier is that top above the whole molecule's bound state, as it's given. No barrier was searched between that state and the gas or a path's start, so the desorption barrier is taken as the binding's size. A reaction's values are those of the site where its path was followed, and its product may lie lower at another. A table of the fastest reaction's rates takes each method's own fastest at each temperature. But on a layer each reaction's way in from the gas was followed too, and gives the top where it's the harder step. A layer's loss counts from the intact layer, with any co-reactant apart. It's that of one of the better-held molecules, so a weaker one may go sooner, and the last ones later. A method that has no value for it is given r²SCAN+rVV10's in the fates. Those and the uptakes are a freshly dosed layer's, before any co-reactant. A star marks what is bound to the surface, and ·H a molecule or ligand that has taken up a hydrogen.", "rates": {"about": "Rates are by transition-state theory, from each named method's energies on r²SCAN+rVV10's structures, with a value for each temperature. The spread is the range of the methods' logarithms. rev-vdW-DF2 and optB88-vdW are close kin, so their agreement shows little. Gases are ideal, with their translation, rigid rotation, symmetry number and spin. Calculated vibrations are r²SCAN+rVV10's harmonic ones, of the whole molecule and of the surface's light atoms that it engages. A small imaginary one counts as real, and any under 50 cm⁻¹ is raised to that. Vibrations from the clean face are r²SCAN+rVV10's harmonic ones for the same sort of state without the inhibitor, so they leave out any entropy that crowding takes. Estimated vibrations come from a rule of ours, which turns a gas's rigid motions into soft vibrations and is fitted to calculated ones, so their prefactors are only typical ones. On 919 calculated states, most of them outside that fit, it misses the free energy's thermal part by 12% on average (about 13-fold in a rate at 280 °C), and by far more with bulky ligands, so it's shifted to match a like calculated state where there is one. Every site is taken to cover 0.2 nm², to match the calculated one, to ignore its neighbours and to trap each molecule that strikes it while it's empty. Desorption follows from that by detailed balance. “At once” marks a constant over kT/h, about 10¹³ s⁻¹, where this theory fails and no spread is given. A reaction's rate is how fast an unreacted site is converted for good, if that were its only reaction. A product can fall back until its by-product leaves, or until a further step uses it up, which is assumed to take a second. Only the time that a site spends unreacted is counted, unless a reaction's note says otherwise, so a rate can exceed that step's. A reaction with no barrier, whose product lies below the bound molecule, is taken straight from the gas, with no wait as that molecule, so its rate is an upper limit. A layer's group that leaves as a molecule counts as lost only once it's in the gas. An H atom that splits off an arriving molecule on a metal is assumed not to return. The rate includes the wait for a molecule, so it can't exceed the collisions, and methods that all reach that limit may still differ on the barrier. Tunnelling, other conformers and a weakly bound molecule's free gliding are left out, so the spread isn't the whole error. These are single steps on an ideal face, and not rates of growth.", "celsius": [150, 250, 350], "pressures_Pa": {"precursor": 10, "inhibitor": 100, "co-reactant": 100}}, "surfaces": {"Ru(0001)": {"is": "bare Ru(0001)", "work_function_eV": {"r²SCAN+rVV10": 5.15}}, "SiO₂": {"is": "amorphous SiO₂ with 4.1 OH per nm²", "note": "This is one patch of 1.5 nm² of one glass, whose sites differ from each other and from other patches'. It has strained small rings, and hollows about 5 Å deep.", "slab's_band_edges_from_the_vacuum_eV": {"r²SCAN+rVV10": {"highest_filled": -8.15, "lowest_empty": -1.93}, "HSE06-D3(BJ)": {"highest_filled": -9.09, "lowest_empty": -1.75}}}}, "precursor_on_the_clean_surfaces": {"Ru(0001)": {"cell": "1.01 nm², 64 atoms before the gas, 3×3 k-points and 540 eV", "doubts": ["Some of these results are doubtful; see the notes after them."], "whole_molecule": {"held_by": "9 bonds between its O and the face's Ru and 1 bond between its Ru and the face's Ru", "shortest_distances_Å": {"its O to the face's Ru": 2.13, "its Ru to the face's Ru": 2.78}, "its_most_stretched_bond": "Ru–O, by 17%", "bader_charge_of_the_bound_molecule_e": -1.9, "binding_energy_eV": {"r²SCAN+rVV10": -4.76, "rev-vdW-DF2": -4.09, "optB88-vdW": -4.15, "spread": "0.67 eV (14%)"}, "vibrations": "calculated", "desorption": {"log10_prefactor_per_second_at_250_C": 16.8, "log10_rate_constant_per_second": {"r²SCAN+rVV10": [-39.2, -28.5, -21.2], "rev-vdW-DF2": [-31.1, -21.9, -15.7], "optB88-vdW": [-31.9, -22.5, -16.2], "spread": [8.1, 6.6, 5.5]}}}, "fastest_reaction_by_r²SCAN+rVV10_at_250_C": {"equation": "RuO₄ → RuO₃* + O*", "doubts": ["Some of these results are doubtful; see the notes after them."], "sort": "scission of its Ru–O bond", "lengths_at_its_top_Å": {"Ru–O, parting": 2.31}, "bader_charge_of_the_gas's_atoms_at_its_end_e": -2.4, "reaction_energy_eV": {"r²SCAN+rVV10": -5.64, "rev-vdW-DF2": -4.83, "optB88-vdW": -4.86, "spread": "0.81 eV (14%)"}, "vibrations": "calculated", "notes_on_the_results": {"doubts": ["One of its bonds parts where no saddle was located, so its saddle is that of another stage.", "Its reaction energy is that of a lower form of the product, to which no way was calculated."]}}, "notes_on_the_results": {"doubts": ["The search for poses also met a reacted state (RuO₄ → RuO₂* + O* + O*) at about -6.7 eV in r²SCAN+rVV10, below the bound molecule and every product on the surface that is given. No path to it is given, so the molecule may be held more firmly than these values and rates suggest.", "One of its paths starts from a minimum at about -5.3 eV in r²SCAN+rVV10, which lies below the bound molecule but wasn't counted as whole. A molecule that settles there is held more firmly, and may face higher barriers, than is given."]}}, "SiO₂": {"cell": "1.45 nm², 101 atoms before the gas, 1×1 k-points and 540 eV", "whole_molecule": {"held_by": "no bond or hydrogen bond, going by distances", "shortest_distances_Å": {"its Ru to the face's O": 3.24}, "bader_charge_of_the_bound_molecule_e": -0.02, "binding_energy_eV": {"r²SCAN+rVV10": -0.64, "rev-vdW-DF2": -0.49, "optB88-vdW": -0.7, "HSE06-D3(BJ)": -0.7, "ωB97M-V": -0.62, "spread": "0.21 eV (33%)"}, "vibrations": "calculated", "desorption": {"log10_prefactor_per_second_at_250_C": 15.2, "log10_rate_constant_per_second": {"r²SCAN+rVV10": [8.9, 10.1, 10.9], "rev-vdW-DF2": [10.6, 11.5, 12.1], "optB88-vdW": [8.2, 9.5, 10.4], "HSE06-D3(BJ)": [8.2, 9.6, 10.5], "ωB97M-V": [9.1, 10.3, 11.1], "spread": [2.4, 2.0, 1.7]}}}, "fastest_reaction_by_r²SCAN+rVV10_at_250_C": {"equation": "O–H* + RuO₄ → O–RuO₃(OH)*", "doubts": ["Some of these results are doubtful; see the notes after them."], "sort": "addition of the face's O–H to its oxo ligand", "lengths_at_its_top_Å": {"O–H, parting": 1.39, "H–O, forming": 1.07, "Ru–O, forming": 2.22}, "bader_charge_of_the_gas's_atoms_at_its_end_e": -0.1, "reaction_energy_eV": {"r²SCAN+rVV10": 0.51, "rev-vdW-DF2": 0.62, "optB88-vdW": 0.41, "HSE06-D3(BJ)": 0.64, "ωB97M-V": 0.67, "spread": "0.26 eV (51%)"}, "vibrations": "calculated", "log10_prefactor_per_second_at_250_C": 11.0, "notes_on_the_results": {"doubts": ["By r²SCAN+rVV10 at 250 °C its product mostly falls back, so its rate rests on the assumed further step, and would be higher if that is quicker."]}}}}, "inhibitor_on_the_clean_surfaces": {"Ru(0001)": {"cell": "1.01 nm², 64 atoms before the gas, 3×3 k-points and 540 eV", "whole_molecule": {"held_by": "2 bonds between its C and the face's Ru, 2 bonds between its O and the face's Ru and 1 bond between its H and the face's Ru", "shortest_distances_Å": {"its C to the face's Ru": 2.16, "its O to the face's Ru": 2.12, "its H to the face's Ru": 1.82}, "its_most_stretched_bond": "C–O, by 12%", "bader_charge_of_the_bound_molecule_e": -0.56, "binding_energy_eV": {"r²SCAN+rVV10": -1.67, "rev-vdW-DF2": -1.35, "optB88-vdW": -1.28, "spread": "0.39 eV (23%)"}, "vibrations": "calculated", "desorption": {"log10_prefactor_per_second_at_250_C": 18.3, "log10_rate_constant_per_second": {"r²SCAN+rVV10": [-1.5, 2.3, 4.8], "rev-vdW-DF2": [2.2, 5.3, 7.4], "optB88-vdW": [3.1, 6.0, 8.0], "spread": [4.6, 3.7, 3.2]}}}, "fastest_reaction_by_r²SCAN+rVV10_at_250_C": {"equation": "butanal → C₄H₇O* + H*, by C–H scission", "doubts": ["Some of these results are doubtful; see the notes after them."], "sort": "scission of one of its C–H bonds", "lengths_at_its_top_Å": {"C–H, parting": 1.49}, "bader_charge_of_the_gas's_atoms_at_its_end_e": -0.89, "vibrations": "calculated", "log10_prefactor_per_second_at_250_C": 13.0, "notes_on_the_results": {"doubts": ["Its reaction energy is that of a lower form of the product, to which no way was calculated."]}}}, "SiO₂": {"cell": "1.45 nm², 101 atoms before the gas, 1×1 k-points and 540 eV", "whole_molecule": {"held_by": "2 hydrogen bonds between its O and the face's H", "shortest_distances_Å": {"its O to the face's H": 1.8}, "bader_charge_of_the_bound_molecule_e": 0.05, "binding_energy_eV": {"r²SCAN+rVV10": -1.19, "rev-vdW-DF2": -1.14, "optB88-vdW": -1.36, "HSE06-D3(BJ)": -1.23, "ωB97M-V": -1.19, "spread": "0.22 eV (18%)"}, "vibrations": "calculated", "desorption": {"log10_prefactor_per_second_at_250_C": 18.0, "log10_rate_constant_per_second": {"r²SCAN+rVV10": [5.1, 7.6, 9.2], "rev-vdW-DF2": [5.7, 8.1, 9.6], "optB88-vdW": [3.0, 5.9, 7.8], "HSE06-D3(BJ)": [4.6, 7.2, 8.9], "ωB97M-V": [5.1, 7.6, 9.2], "spread": [2.7, 2.2, 1.8]}}}, "fastest_reaction_by_r²SCAN+rVV10_at_250_C": {"equation": "O–H* + butanal → O–(butanal·H)*", "doubts": ["Some of these results are doubtful; see the notes after them."], "sort": "addition of the face's O–H across its C=O bond", "lengths_at_its_top_Å": {"O–H, parting": 1.63, "H–O, forming": 1.02, "C–O, forming": 2.07}, "bader_charge_of_the_gas's_atoms_at_its_end_e": -0.03, "vibrations": "calculated", "log10_prefactor_per_second_at_250_C": 12.4, "notes_on_the_results": {"doubts": ["By r²SCAN+rVV10 at 250 °C its product mostly falls back, so its rate rests on the assumed further step, and would be higher if that is quicker."]}}, "other_reactions": [{"equation": "butanal → C₄H₈O*, with new covalent bonds"}]}}, "inhibitor_layers": {"Ru(0001)": {"form": "a layer of C₄H₇O from butanal, held by C–Ru and O–Ru bonds (butanal → C₄H₇O* + ½ H₂)", "molecules_in_the_cell": 6, "molecules_per_nm2": 3.8, "height_Å": 4.8, "bonds_to_the_face": {"C–Ru": {"for_each_molecule": 3.0, "mean_Å": 2.32}, "O–Ru": {"for_each_molecule": 1.5, "mean_Å": 2.18}}, "share_of_the_face_hidden_from_above": 0.96, "widest_opening_from_above_Å": 0.7, "widest_opening_with_one_missing_Å": 2.8, "energy_of_adding_the_first_eV": {"r²SCAN+rVV10": -1.62, "rev-vdW-DF2": -1.35, "optB88-vdW": -1.27, "spread": "0.35 eV (22%)"}}, "SiO₂": {"no_layer": "No layer was built, since by r²SCAN+rVV10 the whole molecule leaves within a second even at 100 °C, and no reaction that was found would leave a lasting product within an hour at 1 kPa and up to 400 °C."}}, "precursor_on_a_full_layer": {"Ru(0001)": {"cell": "1.57 nm², with 172 atoms in the slab and its layer, 2×2 k-points and a cutoff of 540 eV", "doubts": ["Some of these results are doubtful; see the notes after them."], "whole_molecule": {"held_by": "the charge that it has traded with the surface, with no bond or hydrogen bond, going by distances", "shortest_distances_Å": {"its O to an inhibitor's H": 2.32}, "height_of_its_Ru_above_the_undisturbed_layer's_highest_heavy_atom_Å": 0.8, "bader_charge_of_the_bound_molecule_e": -0.55, "binding_energy_eV": {"r²SCAN+rVV10": -1.1, "rev-vdW-DF2": -0.91, "optB88-vdW": -1.09, "spread": "0.19 eV (17%)"}, "vibrations": "estimated", "desorption": {"log10_prefactor_per_second_at_250_C": 15.4, "log10_rate_constant_per_second": {"r²SCAN+rVV10": [3.6, 5.9, 7.4], "rev-vdW-DF2": [5.8, 7.7, 8.9], "optB88-vdW": [3.7, 6.0, 7.5], "spread": [2.2, 1.8, 1.5]}}}, "other_reactions": [{"equation": "[C₄H₆O]H* + RuO₄ → [C₄H₆O]ORuO₂(OH)*, where the inhibitor's group is in square brackets", "doubts": ["Some of these results are doubtful; see the notes after them."], "r²SCAN+rVV10": {"reaction_energy_eV": -2.44}, "notes_on_the_results": {"doubts": ["The single point of the reaction's top lies 0.11 eV below the run that made its structure, so the two are probably in different electronic states."]}}], "notes_on_the_results": {"doubts": ["The whole precursor binds more strongly once it has entered between the inhibitors, which is listed as a reaction.", "The bound precursor is partly or wholly an ion, with no bond to the face or the layer. Such ions repel, so this binding holds only for about one to a cell, and doesn't show that they would fill the sites. No hybrid checked that transfer of charge, which semilocal functionals tend to overstate."]}}}, "precursor_on_a_layer_with_one_molecule_missing": {"Ru(0001)": {"cell": "1.57 nm², with 160 atoms in the slab and its layer, 2×2 k-points and a cutoff of 540 eV", "not_searched": ["No further reaction was searched, since in the learned potential the precursor reacts freely with the face itself."], "whole_molecule": {"held_by": "bonding of its O to the face's Ru and bonding of its Ru to the face's Ru", "shortest_distances_Å": {"its O to the face's Ru": 1.91}, "height_of_its_Ru_above_the_undisturbed_layer's_highest_heavy_atom_Å": -1.6, "bader_charge_of_the_bound_molecule_e": -1.44, "binding_energy_eV": {"r²SCAN+rVV10": -4.34, "rev-vdW-DF2": -3.72, "optB88-vdW": -3.85, "spread": "0.62 eV (14%)"}, "vibrations": "estimated", "desorption": {"log10_prefactor_per_second_at_250_C": 17.7, "log10_rate_constant_per_second": {"r²SCAN+rVV10": [-33.7, -23.9, -17.2], "rev-vdW-DF2": [-26.4, -17.9, -12.2], "optB88-vdW": [-27.9, -19.2, -13.3], "spread": [7.3, 6.0, 5.0]}}}, "fastest_reaction_by_r²SCAN+rVV10_at_250_C": {"equation": "RuO₄ → its products* (Ru–O parted)", "doubts": ["Some of these results are doubtful; see the notes after them."], "sort": "the reaction of a pose as DFT relaxed it", "reaction_energy_eV": {"r²SCAN+rVV10": -4.5, "rev-vdW-DF2": -3.86, "optB88-vdW": -4.0, "spread": "0.64 eV (14%)"}, "vibrations": "estimated", "notes_on_the_results": {"doubts": ["No barrier was found on the path to its product, so its rate is an upper limit.", "That nothing hinders its way from the gas is the learned potential's finding alone."]}}}}, "comparison": {"about": "These are calculated steps on ideal slabs, and no forecast of whether or where a film grows, even where the methods agree. A rule that we built on such steps called 22 of 50 published cases of selective deposition rightly (44%), where always saying “no selectivity” gets 25. What follows comes from the same states as the rates above. The precursor's uptake is how often an empty site gains it for at least a second. Where the bound molecule stays that long, every collision is assumed to count, less any that a calculated saddle before that state turns back. Otherwise it's the collisions times the chance of its likeliest reaction that leaves its central atom there. It has a range where a product can fall back or carry that atom off, or where the whole molecule, if it ignored its neighbours, would fill most sites but leaves within a second, as the further step that uses that state up takes a second or no time. Where r²SCAN+rVV10 has a by-product leave within that second, its calculated exit is the further step, and gives no range. By our own criterion the inhibitor stays where a lone molecule takes the layer's form within 100 s at 100 Pa, and then can't return to the gas within a second. A form that loses an H to a metal, or an acidic one to a bare metallic nitride's N or a metal's adsorbed O (whose hop to the metal is assumed), stays instead unless it's over 0.2 eV uphill in free energy, with that H adsorbed or gone as H₂ at 0.1 Pa, and always where we lack the H's energy. The layer is then taken to be complete, unless heat removes one of its molecules, or takes one over the top of a scission on a metal (other than a β hydrogen's), within a second, which may only thin it, and the precursor then has no rate. Nor has it where a form that wouldn't last crosses such a top, or loses one of two fragments other than H, sooner than it returns to the gas. Otherwise, where no form stays the surface is taken to be clean, though a few molecules may still break there, and where only another form does, whose layer wasn't calculated, the precursor has no rate. A layer is full by our own cut-off on what a further molecule gains, and a missing molecule's site is as it was before the inhibitor came. Further bonds, cross-links and reactions of a molecule's leftover ligands are left out, and only a few sorts of loss were searched. A form that has given off a by-product is assumed not to return, though on a hydroxylated oxide it might, by taking a neighbouring OH's proton.", "the_inhibitor's_fate": {"Ru(0001)": {"note": "These leave out its decomposition, which has no calculated rate.", "r²SCAN+rVV10": ["stays unless it decomposes", "stays unless it decomposes", "stays unless it decomposes"], "rev-vdW-DF2": ["stays unless it decomposes", "stays unless it decomposes", "stays unless it decomposes"], "optB88-vdW": ["stays unless it decomposes", "stays unless it decomposes", "stays unless it decomposes"]}, "SiO₂": {"r²SCAN+rVV10": ["reacts too slowly to stay", "reacts too slowly to stay", "reacts too slowly to stay"], "rev-vdW-DF2": ["reacts too slowly to stay", "reacts too slowly to stay", "reacts too slowly to stay"], "optB88-vdW": ["reacts too slowly to stay", "reacts too slowly to stay", "reacts too slowly to stay"], "HSE06-D3(BJ)": ["reacts too slowly to stay", "reacts too slowly to stay", "reacts too slowly to stay"], "ωB97M-V": ["reacts too slowly to stay", "reacts too slowly to stay", "reacts too slowly to stay"]}}, "log10_of_the_precursor's_uptake_on_Ru(0001)_over_that_on_SiO₂": {"without the inhibitor": {"r²SCAN+rVV10": ["11.3 to 23.4", "10.0 to 22.0", "9.1 to 21.1"], "rev-vdW-DF2": ["12.2 to 24.7", "10.7 to 23.1", "9.6 to 21.9"], "optB88-vdW": ["10.1 to 22.2", "9.0 to 21.1", "8.2 to 20.3"], "spread": [2.5, 2.0, 1.6]}}, "at_250_C": {"the inhibitor": "By r²SCAN+rVV10, on Ru(0001) the inhibitor stays unless it decomposes, and on SiO₂ it reacts too slowly to stay. On Ru(0001) no rate is given for the layer's loss by heat or H₂. The film's own surface is like Ru(0001), so in this model further doses of the inhibitor would fare on the film as they do there.", "without the inhibitor": "By r²SCAN+rVV10, on Ru(0001) the precursor binds by 4.8 eV and stays, and is assumed to be taken up at every collision, which is an upper limit, as any barrier on its way in is left out. On SiO₂ the precursor is taken up by reacting (O–H* + RuO₄ → O–RuO₃(OH)*), at under 10^-10 s⁻¹, or at about 10^-6 s⁻¹ if that product, which can fall back, is used up at once. Its calculated uptake is at least tenfold faster on Ru(0001) by all 3 methods."}}}